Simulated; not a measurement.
{"defect": "a regular Al atom, as a place where a carrier may trap itself", "place": "1.8 Å into the amorphous Al₂O₃ from interface 1, amorphous InGa₃Zn₂O₈ under amorphous Al₂O₃", "stack": "amorphous Al₂O₃ on amorphous InGa₃Zn₂O₈", "series": ["regular sites of one stack as traps, in a stack of amorphous Al₂O₃ on amorphous InGa₃Zn₂O₈"], "model": "The clean cell has 270 atoms and is 11.0 × 11.0 Å in the plane. It repeats 14 Å of amorphous InGa₃Zn₂O₈ and 11 Å of amorphous Al₂O₃, with no vacuum. The periodic stack has 14 Å of amorphous InGa₃Zn₂O₈ and 11 Å of amorphous Al₂O₃, with two abrupt interfaces and no hydrogen. Both glasses were melted and quenched together, with walls to keep their cations from mixing, on the learned potential NEP89, and then annealed on the learned potential PET-MAD, while a restraint kept the layers from polarising along the normal. This one was chosen from 8 that r²SCAN relaxed, by their energies, gaps, built-in fields and odd coordinations. It was quenched as InGaZnO₄, and Ga then replaced half of the In, evenly in depth and on the sites with fewer neighbours. r²SCAN aged it by keeping whichever of 1022 local disturbances lowered it, and relaxed its atoms and its period at a fixed area. The glass rearranged on that replacement, with atoms moving by up to 2.2 Å, so a site may have other neighbours than in the InGaZnO₄ stack. It is one model of many possible local structures.", "method": "Plane-wave PAW DFT in our DFT code, with waves that fade out about a cutoff of 510 eV and end at 561, the one k-point (¼, ¼, ¼) and 0.01 eV of Gaussian smearing. The meta-GGA r²SCAN and the screened hybrid HSE06 each relaxed all the atoms, at a fixed lattice. The learned potential PET-MAD, which knows no charge, relaxed 40 starts near this site and proposed 6 forms. Rough neutral single points, and then the relaxed states' orbitals, suggested which charges could be stable with the Fermi level between about 0.0 and 4.5 eV on HSE06's scale below. No charge past ±4 was tried, nor past ±2 in a cell that differs from the clean one only by an O atom or an added H. r²SCAN relaxed the likeliest forms, and some that were built by rule, with the charge 0 or −1. In each charge that it held, it also relaxed any new form among the lowest two that another learned potential found from those forms and 32 or more distortions. That search had two rounds, whose starts and forms are counted together, repeats included. The second had more and other distortions, and handed up to twice as many forms to r²SCAN. HSE06 relaxed the lowest of them and further starts, with the charge 0 or −1. Each charge's lowest state was then solved again, in every functional, with a free spin and a search for lower electronic states. A charge counts only if it stays at the defect. Its periodic images are removed by this study's own solution of Komsa and Pasquarello's model, with a Gaussian charge and a fitted dipole between layers of calculated permittivity, lined up at the far atoms. As a check, HSE06 relaxed each state again in a cell of twice the area, without that search. A layer's band edges are calculated apart, in the same functional on a k-mesh, and lined up by the potential at its inner atoms. They are the bulk material's, and lack a thin layer's confinement, though a monolayer's are those of the lone sheet. A crystal's have r²SCAN's shift from spin–orbit coupling, which nothing else has, and a glass's lie in the tails of its bands. No energy has vibrations or temperature.", "known_errors": "Against 10 measured levels of dangling bonds at Si and SiC under SiO₂, HSE06 was 0.58 eV off on average (28% of the gap). That failed our check, as it did no better between like cases than predicting no change. On Si its +1/0 levels were on average 0.31 eV too low (28%), and its 0/−1 levels 0.13 eV too high (12%). On SiC those of a C adatom over a second-layer C, which may not be the measured centre, were 2.01 eV too high (62%). Against 46 measured levels of main-group defects in bulk crystals, placed in the middle of such stacks' channels, HSE06 gave a value for 43, and was 0.13 eV off on average (7% of the gap). That missed our marks, but beat predicting no change between like cases. Against 24 measured levels of transition metals placed likewise, HSE06 was 0.18 eV off on average (13% of the gap). That passed our check. Against 9 measured levels in insulators, which are less surely assigned, HSE06 gave a value for 7, and was 0.54 eV off on average (8% of the insulator's calculated gap), mostly too low. That missed our marks, but beat predicting no change between like cases. Against 36 measured valence offsets at insulators, HSE06 was 0.73 eV off on average (36% of their size), mostly too low. That missed our marks, but beat predicting no change between like cases. HSE06's isotropic hyperfine couplings were a median of 22% from 9 measured ones. That missed our marks, but beat predicting no change between like cases. A 4×4 k-mesh moved r²SCAN's formation energies of seven defects by up to 0.03 eV (about 1%) in a stack on Si that is 12 Å wide, and a Si vacancy's by 0.18 eV (about 5%) in one of 11 Å. The search for forms had one round unless the method says two, and it can miss a lower one, above all in a glass. After one round, a harder search put some charge over 0.1 eV lower in r²SCAN in 18 of 70 random defects, by 0.55 eV on average (19% of those formation energies) and up to 1.3. After two, a third round did so in 8 of 50 others, by 0.47 eV on average (23% of those formation energies) and up to 1.0. A state with fewer than two unpaired electrons had our DFT code's light search for lower electronic states, and its standard one lowered none of 180 such states. In 139 defects, VASP's r²SCAN levels on the same structures differed by 0.02 eV on average (0.8% of the first layer's HSE06 gap).", "notes": ["The clean stack has this site as it stands, so the formation energies are only those of charging or reshaping it.", "None of the other charges that were tried gave HSE06 a deep level in that range. This cell can't show a shallow level.", "The defect may have further levels in its own layer's wider gap, since a charge whose orbital lies in the bands of amorphous InGa₃Zn₂O₈ can't be kept on it here.", "In HSE06 the valence band of amorphous Al₂O₃ reaches into the gap of amorphous InGa₃Zn₂O₈, to 0.29 eV, so a level or a Fermi level under that lies in that band."], "conventions": "Edges, levels and orbitals count from each functional's own valence edge of amorphous InGa₃Zn₂O₈, where that layer comes nearest to the defect. A formation energy has the Fermi level there. Atoms keep their numbers in the clean stack. The near atoms' places count from the defect's centre, with z across the layers. Each is at its periodic image nearest that, so a bond may cross the cell's edge. An IAO charge is an atom's charge in our DFT code's intrinsic atomic orbitals.", "the_site_in_the_clean_stack_in_HSE06": {"atoms": [{"atom": "Al182", "bonds_angstrom": ["O 1.794", "O 1.794", "O 1.818", "O 1.828"], "bond_angles_degrees": [82.0, 95.1, 110.1, 112.1, 126.5, 135.4], "iao_charge": 1.37}]}, "band_edges_eV": {"HSE06": {"amorphous InGa₃Zn₂O₈": {"valence": 0.0, "conduction": 2.86}, "amorphous Al₂O₃": {"valence": 0.29, "conduction": 5.73}}, "HISS": {"amorphous InGa₃Zn₂O₈": {"valence": 0.0, "conduction": 3.81}, "amorphous Al₂O₃": {"valence": 0.23, "conduction": 6.74}}, "TASK": {"amorphous InGa₃Zn₂O₈": {"valence": 0.0, "conduction": 2.71}, "amorphous Al₂O₃": {"valence": 0.18, "conduction": 6.3}}, "r²SCAN": {"amorphous InGa₃Zn₂O₈": {"valence": 0.0, "conduction": 1.71}, "amorphous Al₂O₃": {"valence": 0.23, "conduction": 4.6}}}, "lowest held charges as the Fermi level rises through the gap of amorphous InGa₃Zn₂O₈": {"HSE06": ["0"], "HISS": ["0"], "TASK": ["0"], "r²SCAN": ["0"]}, "charge_states": [{"charge": "0", "formation_energy_eV": {"HSE06": 0.0, "HISS": 0.0, "r²SCAN": 0.0}, "in_HSE06": {"net_spin_moment_mu_B": 0, "atoms": [{"atom": "Al182", "bonds_angstrom": {"O210": 1.793, "O113": 1.795, "O62": 1.818, "O115": 1.828}, "bond_angles_degrees": [82.0, 95.1, 110.1, 112.1, 126.6, 135.3], "iao_charge": 1.37, "iao_charge_in_the_clean_stack": 1.37}], "largest_move_of_a_host_atom_angstrom": {"within 5 Å": 0.0, "beyond": 0.0}, "included_correction_for_periodic_images_eV": 0.0, "near_atoms_angstrom": {"Al182": [0.0, 0.0, 0.0], "O210": [0.26, -1.31, 1.2], "O113": [1.56, 0.79, -0.41], "O62": [-1.28, -0.89, -0.94], "O115": [-0.49, 1.72, 0.36], "O98": [-2.04, -0.12, 1.44], "Al146": [1.19, 2.5, 0.2], "O134": [0.75, -2.47, -1.14], "Al157": [-2.16, 1.72, 1.01], "Al192": [-2.9, -0.7, -0.1], "Al154": [-1.4, -2.07, 1.62], "O84": [-0.29, 1.35, -2.77], "Al171": [1.08, -2.92, 0.64], "Al179": [-0.96, -2.41, -1.9], "O260": [-3.0, 1.12, -0.64], "Al169": [2.93, 0.57, -1.45], "O196": [0.3, 0.38, 3.34]}}, "change of HSE06's formation energy in a cell of twice the area, eV": 0.0}], "charges_tried_and_not_held": {"HSE06": {"−1": "an electron lay in the stack's own empty states, wholly or in part"}, "r²SCAN": {"−1": "an electron lay in the stack's own empty states, wholly or in part"}}, "run_times": ["r²SCAN relaxation in our DFT code, 4 runs (270 atoms): 77 to 373 s each on 16 vCPUs (AMD EPYC, Intel Xeon 6975P-C).", "search of the defect's forms with the learned potential PET-MAD, 2 runs (270 atoms): 161 to 260 s each on 16 vCPUs (AMD EPYC).", "r²SCAN single point with a search for lower states in our DFT code, 2 runs (270 atoms): 137 to 153 s each on 16 vCPUs (AMD EPYC).", "r²SCAN rough single points on the proposed forms in our DFT code (270 atoms): 117 s on 16 vCPUs (AMD EPYC).", "relaxations with a learned potential, and not DFT, 2 runs (270 atoms): 9 to 17 s each on one shared H100.", "HSE06 relaxation in our DFT code, 2 runs (270 to 540 atoms): 25 to 29 s each on one H200.", "HSE06 single point with a search for lower states in our DFT code (270 atoms): 588 s on 32 vCPUs (AMD EPYC).", "HSE06 relaxation in our DFT code (270 atoms): 618 s on 16 vCPUs (Intel Xeon 6975P-C).", "HSE06 relaxation in our DFT code (270 atoms): 630 s on 32 vCPUs (AMD EPYC).", "HSE06 single point with a search for lower states in our DFT code (270 atoms): 37 s on one H100.", "HISS single point with a search for lower states in our DFT code (270 atoms): 50 s on one H100.", "HISS single point with a search for lower states in our DFT code (270 atoms): 559 s on 32 vCPUs (AMD EPYC).", "TASK single point with a search for lower states in our DFT code (270 atoms): 13 s on one H100.", "TASK single point with a search for lower states in our DFT code (270 atoms): 145 s on 16 vCPUs (AMD EPYC).", "HSE06 relaxation in our DFT code (540 atoms): 31 s on one H100."]}